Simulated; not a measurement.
{"formula": "La2ScAs2", "space_group": "P4/mbm", "property": "plasma frequency and Fermi velocity", "method": {"name": "r²SCAN+rVV10", "program": "The DFT code and BoltzTraP2 26.3.1", "known_error": "In our tests on 28 metals, its plasma frequencies missed the measured ones by 13% in the median and were mostly too high, most of all in the magnets Fe and FeSn, at 1.7 and 2.6 times the measured."}, "notes": ["BoltzTraP2 interpolated the bands from 1350 irreducible k-points. The sums over the Fermi surface are at 300 K, without spin–orbit coupling. The plasma frequency is Drude's, unscreened. All electrons are taken to have one mean free path λ, which isn't calculated. Correlations that make electrons heavier are left out.", "These are the figures of the magnetic order that is given, and can change much with that order."], "caution": "The crystal's structure or ground state is in some doubt; see the notes after the results.", "values": {"plasma_frequency_eV": 2.53, "rms_fermi_velocity_1e5_m_per_s": 2.79, "resistivity_times_mean_free_path_1e-16_ohm_m2": 23.9, "lowest_plasma_frequency_eV": 2.5, "highest_plasma_frequency_eV": 2.6, "resistivity_times_mean_free_path_along_best_axis_1e-16_ohm_m2": 22.5, "resistivity_times_mean_free_path_along_worst_axis_1e-16_ohm_m2": 24.8, "spin_polarisation_of_current_percent": 20}, "structure": {"cell": {"a": 7.818, "c": 4.219}, "sites": [["La", "4g", 0.1497, 0.6497, 0], ["Sc", "2b", 0, 0, 0.5], ["As", "4h", 0.3387, 0.8387, 0.5]], "relaxed_in": "r²SCAN+rVV10", "starting_structure": "a calculated one from the Alexandria database"}, "ground_state": {"method": "r²SCAN+rVV10", "program": "dft", "energy_above_hull_meV_per_atom": 81, "magnetic_order": "ferromagnetic"}, "notes_on_the_results": {"notes": ["The plasma frequency is 2.50 eV in the ab plane and 2.60 along c, with a root mean square of 2.53.", "The resistivity times λ is 24.8 × 10⁻¹⁶ Ω m² in the ab plane and 22.5 along c, with a harmonic mean of 23.9.", "The mean plasma frequency is 1.96 eV for the majority spin and 1.60 eV for the minority spin, which add in squares. In these sums the two spins have 0.61 and 0.20 states per eV and atom, with root-mean-square velocities of 2.49 and 3.55 × 10⁵ m/s. With one relaxation time, the current's spin polarisation is 20%, in favour of the majority spin.", "The remaining notes are on the crystal's structure and ground state.", "DFT often gives a metal weak moments that the real one lacks, so this one's may not be real."]}, "run_times": {"this_property": ["r²SCAN+rVV10 single point with band energies, 10 runs (10 atoms, 350 k-points, spin-polarised): from 24 s (bands at 320 k-points) to 73 s (bands at 675 k-points) on 16 vCPUs (AMD EPYC), summing to 7.1 min.", "BoltzTraP2, band interpolation and Boltzmann transport, 5 runs (10 atoms): from 4 s (12 bands, 90 irreducible k-points) to 17 s (14 bands, 1,350 irreducible k-points) on 4 vCPUs (AMD EPYC), summing to 38 s.", "Together these used 1.9 vCPU-hours."]}}